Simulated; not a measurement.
{"formula": "AgCr2S4", "space_group": "Fd-3m", "property": "surface energy and work function", "of": {"face": "(1 1 1)", "termination": "half a plane of Cr, with Ag at 0.73 Å beneath it as cut"}, "method": {"name": "r²SCAN on a slab", "program": "dft", "known_error": "In our r²SCAN tests on four faces of Fe and Ni, work functions were 0.25 to 1.0 eV too low, and Fe's mean surface energy matched measurement; other magnets' are untested."}, "notes": ["The slab was started in the crystal's magnetic order, and no other was tried at the face.", "The surface stress is rough: in our test on one face of a metal, it went from 0.8 to 1.9 N/m with the mesh and the thickness.", "The moments are sizes, for each element's outermost atoms, however deep those lie. Each is within a sphere whose radius is about 0.4 of its atom's shortest bond, so a change in that bond at the face changes the value by that alone.", "The cut leaves half of one plane on each side, and a face that ends in a whole plane can have very different values.", "The cut breaks 6.7 Cr–S (2.40 Å) and 4.5 Ag–S (2.44 Å) bonds per nm², for the two new faces together.", "The slab is bare and stoichiometric. A learned potential (PET-OMat) chose its cut and starting positions, from which r²SCAN relaxed it. A reconstruction may have been missed, and no other thickness was tried.", "The remaining notes are on the crystal's structure and ground state.", "Without a U, r²SCAN can turn an insulating sulfide or selenide with moments into a metal, as r²SCAN did GaV₄S₈ in our tests, though most such metals had no gap in HSE06 either.", "r²SCAN can give a metal moments that are too large, or that the real one lacks, and can choose the wrong order."], "caution": "The crystal's structure or ground state is in some doubt; see the notes after the results.", "values": {"surface_energy_J_per_m2": 0.86, "work_function_eV": 4.74, "tensile_surface_stress_averaged_over_directions_N_per_m": -0.1, "outer_atoms_move_out_from_slab_middle_A": {"Cr": -0.42}, "moment_within_spheres_of_topmost_atoms_μB": {"Cr": 2.79}, "their_moment_within_spheres_in_the_crystal_μB": {"Cr": 2.72}}, "structure": {"origin_choice": 2, "cell": {"a": 10.142}, "sites": [["Ag", "8a", 0.125, 0.125, 0.125], ["Cr", "16d", 0.5, 0.5, 0.5], ["S", "32e", 0.2641, 0.2641, 0.2641]], "relaxed_in": "r²SCAN", "starting_structure": "a calculated one from the Materials Project", "slab": {"atoms": 56, "thickness_A": 11.7, "surface_cell": {"a": 7.17, "b": 12.42, "gamma": 90.0}}}, "ground_state": {"method": "r²SCAN", "program": "dft", "energy_above_hull_meV_per_atom": 5, "magnetic_order": "ferromagnetic"}, "notes_on_the_results": {"notes": ["Another cut of this face gives 0.87 J/m², as the mean of its two sides.", "Another cut of this face gives 0.91 J/m², as the mean of its two sides.", "The remaining notes are on the crystal's structure and ground state.", "Learned potentials relaxed some other structures of this formula and put them higher, and DFT didn't calculate them, so one may still be lower."]}, "run_times": {"this_property": ["The learned potential PET-OMat, first guess at the structure, which DFT may not use (14 atoms): 8 s on 4 vCPUs (AMD EPYC).", "The learned potential PET-OMat, screening and relaxations of candidate slabs, 3 runs (at most 96 atoms): from 93 s (1 face) to 7.0 min (7 faces) on 16 vCPUs (AMD EPYC), summing to 11 min.", "r²SCAN relaxation in a fixed cell, 6 runs (spin-polarised, cell with vacuum): from 46 s (28 atoms, 36 k-points, 5 steps) to 6.9 min (84 atoms, 18 k-points, 9 steps) on 16 vCPUs (AMD EPYC), summing to 20 min.", "r²SCAN single point, 11 runs (spin-polarised): from 34 s (28 atoms, 64 k-points, cell with vacuum) to 6.6 min (84 atoms, 32 k-points, cell with vacuum) on 16 vCPUs (AMD EPYC), summing to 26 min.", "Together these used 15 vCPU-hours.", "These runs were for 6 cuts of its faces together."]}}